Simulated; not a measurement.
{"formula": "Mg2TaMoO6", "space_group": "P2_1/m", "property": "effective masses", "method": {"name": "r²SCAN+U without spin–orbit coupling or phonons, as the bare bands' conductivity masses, averaged over each edge's carriers at 300 K", "program": "Our DFT code and BoltzTraP2 26.3.1"}, "notes": ["A carrier's mass is the harmonic mean over directions.", "The distance to the next band is the least at one k-point, among the states within 0.1 eV of the edge.", "Spin–orbit coupling on its heavy atoms can change the masses markedly.", "The moments are held in their order, which a real crystal may have lost at 300 K. Another order, even of nearly the same energy, can halve or double a heavy mass.", "These masses can depend strongly on the U, and with the same U two codes differed by a quarter in one of our tests. Real carriers in such a crystal may hop as small polarons, which are left out.", "The remaining notes are on the crystal's structure and ground state.", "In r²SCAN+U, our DFT code puts Mo₂O₃, of which our lists have no measured sample, 0.2 eV per Mo below a mixture of Mo and MoO₂, with the metal at its fitted energy. VASP, whose U acts on other orbitals, puts it 0.1 eV above. So the energy of a reaction in which trivalent Mo changes its valence is unsure by a few tenths of an eV per Mo, which can bear on the energy above the hull.", "The gap in r²SCAN+U may be too narrow, but a U on Mo or W can also open a gap in a crystal that is really a metal.", "r²SCAN+U can choose the wrong magnetic order, or give one to a crystal that really has none."], "caution": "Some of these results are doubtful; see the notes after them.", "structure": {"cell": {"a": 5.289, "b": 7.646, "c": 5.395, "beta": 91.21}, "sites": [["Mg", "2e", 0.0102, 0.25, 0.4658], ["Mg", "2e", 0.497, 0.25, 0.9533], ["Ta", "2a", 0, 0, 0], ["Mo", "2d", 0.5, 0, 0.5], ["O", "2e", 0.1278, 0.25, 0.0746], ["O", "2e", 0.3666, 0.25, 0.5942], ["O", "4f", 0.1559, 0.5681, 0.3162], ["O", "4f", 0.3143, 0.5671, 0.8354]], "relaxed_in": "r²SCAN+U (U = 2.7 eV on Mo)", "starting_structure": "a calculated one from the Alexandria database"}, "values": {"electron_mass_mₑ": 1.4, "electron_masses_by_direction_mₑ": {"at 6° from [101]": 0.89, "at 8° from [10−1]": 1.7, "along b": 2.2}, "electron_density_of_states_mass_mₑ": 1.4, "effective_density_of_conduction_states_at_300_K_per_cm3": 4.1e+19, "distance_to_the_next_conduction_band_of_its_spin_eV": 0.18, "hole_mass_mₑ": 4.8, "hole_masses_by_direction_mₑ": {"along b": 2.3, "at 12° from the normal to the ab plane": 6.9, "at 12° from a": 20}, "hole_density_of_states_mass_mₑ": 8.4, "effective_density_of_valence_states_at_300_K_per_cm3": 6.1e+20, "distance_to_the_next_valence_band_of_its_spin_eV": 0.0}, "ground_state": {"method": "r²SCAN+U", "program": "our DFT code", "energy_above_hull_meV_per_atom": 86, "magnetic_order": "antiferromagnetic"}, "notes_on_the_results": {"notes": ["Two bands of one spin meet at the valence top, to within 5 meV.", "The magnetic cell is twice as large as the crystal's primitive cell. That folds the bands, so the next band can be the same one, brought from another wavevector."], "on_the_method": {"known_error": "We have no test on magnets or on bands as narrow as its holes', whose masses depend strongly on the functional and the U, and whose real carriers often hop as small polarons."}}, "run_times": {"this_property": ["Our DFT code, r²SCAN+U single point with band energies, 6 runs (40 atoms, 96 k-points, spin-polarised): from 35 s (bands at 5 k-points) to 3.6 min (bands at 320 k-points) on 16 vCPUs (AMD EPYC), summing to 12 min.", "BoltzTraP2, band interpolation and Boltzmann transport (40 atoms, 20 bands, 542 irreducible k-points): 20 s on 4 vCPUs (Intel Xeon).", "Together these used 3.3 vCPU-hours."]}}